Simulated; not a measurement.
{"formula": "Cd4CrPaO8", "space_group": "R3m", "property": "magnetic ordering temperature, exchange couplings and magnons", "method": {"name": "r²SCAN+U (U = 1 eV on Cr) fit to collinear orders' energies, with a classical Monte Carlo", "program": "The DFT code and UppASD 6.0.2", "known_error": "On oxides and fluorides with a U it was mostly too low, and came within a quarter of the measured ordering temperature for 7 of 9 in our first test but only 1 of 11 in a second, where it gave 0.1 to 2 times the measured one, and it was far too high for a ferromagnetic iodide."}, "notes": ["These values belong to the calculated collinear order, which may well not be the real one, and another order would have others.", "The couplings are from the energies of collinear orders, with the relaxed crystal held. 6 runs were made, in cells of up to 28 atoms. The k-meshes have 24 to 36 points.", "They are fitted to E = −Σ J e·e over pairs of unit vectors, so a positive J favours parallel spins. There are 3 couplings, out to 9.2 Å, which take in those of longer bonds. They have as many terms as there are energies, so nothing tests the fit.", "The magnons are from linear spin-wave theory without anisotropy.", "The Curie–Weiss temperature is much rougher than an ordering temperature, and can have the wrong sign where couplings compete.", "A coupling's neighbours are the number of such pairs that an atom of its first site has, on average.", "With the same couplings, quantum spins S would have mean-field and Curie–Weiss temperatures (S + 1)/S times as large as these classical ones.", "With a U the couplings and magnons may still be too strong. Classical spins order too low, which can hide that in the temperature.", "The values leave out spin–orbit coupling.", "The remaining notes are on the crystal's structure and ground state.", "Few compounds of Pa have been made, so a missing competing phase is likelier than usual.", "In our tests on oxides, the gap in r²SCAN with a U missed measured ones by 0.5 eV on average, and was about as often too wide as too narrow.", "r²SCAN+U can choose the wrong magnetic order, or give one to a crystal that really has none."], "caution": "The crystal's structure or ground state is in some doubt; see the notes after the results.", "structure": {"cell": {"a": 6.411, "c": 16.551}, "sites": [["Cd", "3a", 0, 0, 0], ["Cd", "9b", 0.1611, 0.8389, 0.203], ["Cr", "3a", 0, 0, 0.366], ["Pa", "3a", 0, 0, 0.7313], ["O", "3a", 0, 0, 0.1293], ["O", "3a", 0, 0, 0.6067], ["O", "9b", 0.1574, 0.8426, 0.4428], ["O", "9b", 0.1892, 0.8108, 0.9645]], "relaxed_in": "r²SCAN+U (U = 1 eV on Cr)", "starting_structure": "a calculated one from the Alexandria database"}, "values": {"neel_temperature_K": 3.6, "mean_field_temperature_K": 4.5, "curie_weiss_temperature_K": 0.78, "model_keeps_the_order": true, "magnon_bandwidth_meV": 1.0, "fastest_magnon_speed_km_per_s": 0.29, "mean_spins_with_what_they_induce_μB": {"Cr": 3.0}, "chief_couplings": [{"pair": "Cr–Cr", "distance_Å": 6.41, "neighbours": 6, "spins": "parallel", "J_meV": 0.11}, {"pair": "Cr–Cr", "distance_Å": 6.64, "neighbours": 6, "spins": "opposed", "J_meV": -0.08}, {"pair": "Cr–Cr", "distance_Å": 9.23, "neighbours": 6, "spins": "opposed", "J_meV": 0.0}]}, "ground_state": {"method": "r²SCAN+U", "program": "dft", "energy_above_hull_meV_per_atom": 225, "magnetic_order": "antiferromagnetic", "kind_of_order_is_decided_in_this_method": false}, "notes_on_the_results": {"notes": ["All of one atom's couplings add up to: Cr +1.16 meV. In such a sum each counts as positive where it favours this order. In the model, parallel spins lie 0.48 meV per spin above this order, with the structure held.", "In the model this order is stable against every small turn, so no spiral, canting or other order lies lower.", "The remaining notes are on the crystal's structure and ground state.", "The magnetic order is undecided, since the lowest states are too close to rank with confidence.", "The gap depends on the order: in r²SCAN+U and on the same k-points, another state, with a net moment of 3.0 μB per formula unit, has a gap that is 0.15 eV narrower."]}, "run_times": {"this_property": ["r²SCAN+U single point, 2 runs (28 atoms, 36 k-points, spin-polarised): 77 s to 1.8 min each on 4 vCPUs (Intel Xeon).", "r²SCAN+U single point, 4 runs (28 atoms, 24 k-points, spin-polarised): 30 to 62 s each on 16 vCPUs (Intel Xeon), summing to 3.1 min.", "UppASD, classical Heisenberg Monte Carlo temperature scan with the model's ground state and spin waves (2 spins and 18 couplings per cell, supercells of some thousands of spins): 22 s on 16 vCPUs (AMD EPYC).", "Together these used 68 vCPU-minutes."]}}